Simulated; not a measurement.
{"formula": "LaCoO3", "space_group": "Pm-3m", "property": "Bader charges", "method": {"name": "r²SCAN+U (U = 2.3 eV on Co), with Bader's analysis of the density", "program": "our DFT code", "known_error": "In our tests on over 100 crystals, our DFT code's and VASP's mean charges of an element differed by 0.01 e in the median, and by about 0.3 e at most, in perchlorates, where our DFT code's match a calculation with all the electrons."}, "notes": ["A Bader charge is not an oxidation state: in a salt it's usually smaller, and in an alloy it also counts how the atoms share the space.", "Our own script averages the atoms' charges, and gives any maximum of the density on a bond between two like atoms of a non-metal or metalloid to those atoms.", "The remaining notes are on the crystal's structure and ground state.", "In a compound of low-spin Fe, Co or Ni without moments, the gap in r²SCAN+U can be too wide as well as too narrow."], "values": {"mean_charges_e": {"La": 2.16, "Co": 1.55, "O": -1.24}, "mean_basin_volumes_Å3": {"La": 16.7, "Co": 6.7, "O": 10.4}}, "structure": {"cell": {"a": 3.793}, "sites": [["La", "1a", 0, 0, 0], ["Co", "1b", 0.5, 0.5, 0.5], ["O", "3c", 0, 0.5, 0.5]], "relaxed_in": "r²SCAN+U (U = 2.3 eV on Co)", "starting_structure": "a calculated one from the Materials Project"}, "ground_state": {"method": "r²SCAN+U", "program": "our DFT code", "energy_above_hull_meV_per_atom": 42, "magnetic_order": "none"}, "notes_on_the_results": {"notes": ["The remaining notes are on the crystal's structure and ground state.", "The crystal lies 42 meV per atom above another structure of this formula, one from the Materials Project in space group R-3c."]}, "run_times": {"this_property": ["Our DFT code, r²SCAN+U single point with Bader charges (5 atoms, 686 k-points): 7 s on 4 vCPUs (AMD EPYC)."]}}